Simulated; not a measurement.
{"formula": "Bi4MnFe3O12", "space_group": "P1", "property": "effective masses", "method": {"name": "r²SCAN+U without spin–orbit coupling or phonons, as the bare bands' conductivity masses, averaged over each edge's carriers at 300 K", "program": "The DFT code and BoltzTraP2 26.3.1"}, "notes": ["A carrier's mass is the harmonic mean over directions.", "The distance to the next band is the least at one k-point, among the states within 0.1 eV of the edge.", "A density-of-states mass is that of one band with both spins which would hold as many carriers.", "The moments are held in their order, which a real crystal may have lost at 300 K. Another order, even of nearly the same energy, can halve or double a heavy mass.", "Values are capped at 50 mₑ. A heavier mass is only rough, and the interpolation's noise can make it far too light.", "The calculated cell is nearly 2 copies of a smaller one. That folds the bands, so the next band can be the same one, brought from another wavevector.", "These masses can depend strongly on the U, and with the same U two codes differed by a quarter in one of our tests. Real carriers in such a crystal may hop as small polarons, which are left out.", "The remaining notes are on the crystal's structure and ground state.", "In our tests on oxides, the gap in r²SCAN with a U missed measured ones by 0.5 eV on average, and was about as often too wide as too narrow.", "r²SCAN+U can choose the wrong magnetic order, or give one to a crystal that really has none."], "caution": "Some of these results are doubtful; see the notes after them.", "structure": {"cell": {"a": 5.581, "b": 5.659, "c": 9.569, "alpha": 88.4, "beta": 73.52, "gamma": 60.9}, "sites": [["Bi", "1a", 0, 0, 0], ["Bi", "1a", -0.0013, 0.5124, 0.5019], ["Bi", "1a", 0.493, 0.2612, 0.7545], ["Bi", "1a", 0.5125, 0.7364, 0.2539], ["Mn", "1a", 0.8534, 0.0782, 0.3575], ["Fe", "1a", 0.3383, 0.323, 0.1134], ["Fe", "1a", 0.3346, 0.8403, 0.6125], ["Fe", "1a", 0.8312, 0.5876, 0.8629], ["O", "1a", 0.1218, 0.1301, 0.1957], ["O", "1a", 0.1501, -0.006, 0.4564], ["O", "1a", 0.1334, 0.6456, 0.7004], ["O", "1a", 0.1419, 0.1674, 0.7569], ["O", "1a", 0.144, 0.4839, 0.9661], ["O", "1a", 0.1613, 0.6285, 0.2645], ["O", "1a", 0.635, 0.4996, 0.4475], ["O", "1a", 0.6292, 0.6253, 0.7205], ["O", "1a", 0.6328, 0.9674, 0.9528], ["O", "1a", 0.6514, 0.0895, 0.2212], ["O", "1a", 0.6609, 0.9516, 0.5115], ["O", "1a", 0.6519, 0.4238, 0.0093]], "relaxed_in": "r²SCAN+U (U = 1.7 eV on Mn and 2.5 eV on Fe)", "starting_structure": "a calculated one from the Materials Project"}, "values": {"electron_mass_mₑ": 8.2, "electron_masses_by_direction_mₑ": {"at 2° from a": 3.8, "at 10° from the normal to the ac plane": 11, "at 2° from the normal to the ab plane": "over 50"}, "electron_density_of_states_mass_mₑ": 5.1, "effective_density_of_conduction_states_at_300_K_per_cm3": 2.9e+20, "distance_to_the_next_conduction_band_of_its_spin_eV": 0.7, "distance_to_the_conduction_bottom_of_the_other_spin_eV": 0.75, "hole_mass_mₑ": 5.8, "hole_masses_by_direction_mₑ": {"at 29° from [1−1−1]": 2.9, "at 18° from [1−11]": 8.4, "at 19° from [11−1]": 20}, "hole_density_of_states_mass_mₑ": 5.3, "effective_density_of_valence_states_at_300_K_per_cm3": 3.1e+20, "distance_to_the_next_valence_band_of_its_spin_eV": 0.38, "distance_to_the_valence_top_of_the_other_spin_eV": 0.44}, "ground_state": {"method": "r²SCAN+U", "program": "dft", "energy_above_hull_meV_per_atom": 17, "magnetic_order": "ferrimagnetic"}, "notes_on_the_results": {"notes": ["Electrons: 3.78 mₑ at 2° from a, 10.8 at 10° from the normal to the ac plane and 100 at 2° from the normal to the ab plane, with a harmonic mean of 8.18. Their density-of-states mass, that of one band with both spins which would hold as many carriers as all their valleys do, is 5.12 mₑ. At the edge's own wavevector, the next band of its spin lies 0.93 eV higher. Among the states within 0.1 eV of the edge, that vertical distance falls to about 0.70 eV. The other spin's edge lies about 0.75 eV higher.", "The gap of these bands, 1.45 eV, is well under HSE06's, 2.64, but HSE06 can overstate the gaps of such compounds, so either may be the nearer."], "on_the_method": {"known_error": "We have no test on magnets or on bands as narrow as its electrons' and holes', whose masses depend strongly on the functional and the U, and whose real carriers often hop as small polarons."}}, "run_times": {"this_property": ["r²SCAN+U single point with band energies, 6 runs (20 atoms, 168 k-points, spin-polarised): from 43 s (bands at 1 k-point) to 2.2 min (bands at 320 k-points) on 16 vCPUs (AMD EPYC), summing to 10 min.", "BoltzTraP2, band interpolation and Boltzmann transport (20 atoms, 4 bands, 576 irreducible k-points): 12 s on 4 vCPUs (AMD EPYC).", "Together these used 2.7 vCPU-hours."]}}